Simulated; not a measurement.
{"formula": "V13W3", "space_group": "Amm2", "property": "orbital make-up of the electronic states", "method": {"name": "r²SCAN, with Löwdin's projections of the states", "program": "our DFT code", "known_error": "In our tests on 61 crystals, our DFT code and VASP agreed within 0.05 eV on a centre and 1 point on a share nine times in ten, but another choice of orbitals often changes a share by 10 to 60% of itself, and typically moves a centre by 0.1 eV, or by 0.3 for an early metal's d and 0.7 for a metal's p."}, "notes": ["Our DFT code projects the states on free atoms' orbitals, made orthogonal by Löwdin's method, and our own script averages over energy, so counts and shares are approximate.", "A shell's centre is the mean energy of the middle 80% of its filled states, over all its element's atoms, and its marks are the means around their 10% and 90% points. Its count includes its share of the bonds, so a formally empty shell has one too.", "Energies are from the Fermi level, and states are counted down to −17 eV. A shell may have gaps between its marks, so its centre is a mean and needn't be a level. Weight in a distant band can pull a mark far out, and the centre too.", "Densities of states are of both spins, and are converged to about 5%, except beside narrow peaks and in dips. Those at the Fermi level are averaged over about 0.1 eV, so beside a steep edge they take in its tail.", "The rest of the states lies in shells that aren't named, such as most elements' outer s, or in no orbital, as between the atoms. Most metals' empty p shells aren't projected on, so their neighbours' counts and shares take in part of that weight.", "These states are calculated without spin–orbit coupling, which would split W 5d."], "structure": {"cell": {"a": 6.049, "b": 8.474, "c": 8.589}, "sites": [["V", "2a", 0, 0, 0], ["V", "2a", 0, 0, 0.4932], ["V", "2b", 0.5, 0, 0.4942], ["V", "4c", 0.2485, 0, 0.2491], ["V", "4d", 0, 0.248, 0.2467], ["V", "4e", 0.5, 0.2479, 0.2477], ["V", "8f", 0.2484, 0.2492, 0.4969], ["W", "2b", 0.5, 0, 0.0014], ["W", "4c", 0.2484, 0, 0.7448]], "relaxed_in": "r²SCAN", "starting_structure": "a calculated one from the Alexandria database"}, "values": {"filled_shells": {"V 3d": {"electrons_per_atom": 4.0, "centre_eV": -1.35, "lower_mark_eV": -3.2, "upper_mark_eV": -0.2}, "W 5d": {"electrons_per_atom": 5.1, "centre_eV": -2.32, "lower_mark_eV": -3.9, "upper_mark_eV": -0.6}}, "states_at_the_fermi_level_per_eV_per_atom": 1.41, "mean_states_per_eV_per_atom_in_ranges_from_the_fermi_level": {"−1.5 to 0 eV": 1.68, "−0.3 to 0 eV": 1.73, "0 to 0.3 eV": 1.19, "0 to 1.5 eV": 0.64}, "shares_at_the_fermi_level_percent": {"V 3d": 79, "W 5d": 8, "the rest": 13}, "states_at_the_fermi_level_per_eV_per_atom_of_its_element": {"V 3d": 1.38, "W 5d": 0.6}}, "ground_state": {"method": "r²SCAN", "program": "our DFT code", "energy_above_hull_meV_per_atom": 15, "magnetic_order": "none"}, "notes_on_the_results": {"notes": ["Within 1.5 eV of the Fermi level the density of states, per eV and atom and averaged over about 0.1 eV, is highest (1.90) at −0.30 eV. It stays above half of that from −1.78 to +0.28 eV, which reaches beyond those 1.5 eV. Within 1.5 eV of the Fermi level it is lowest (0.41) at +0.70 eV."]}, "run_times": {"this_property": ["Our DFT code, r²SCAN single point with density of states (16 atoms, 6×6×6 k-mesh, 11×11×11 k-mesh for the density of states): 89 s on 16 vCPUs (AMD EPYC)."]}}